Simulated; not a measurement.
{"material": "amorphous SiO₂/largely crystalline HfO₂ with an oxide layer of 75% Ce and 25% Ta", "family": "dipole layers between amorphous silica and largely crystalline hafnia", "design": {"dopant": "Ce", "codopant": "Ta", "share": 25}, "added_cations_1e14_per_cm2": {"Ce": 5.44, "Ta": 1.81}, "method": "Learned potentials made this structure. NEP89 quenched the two films, and PET-MAD relaxed them, and then, with every mass set to 25 u, melted the middle of the stack at 5000 K, held it at 3200 K for 4.5 ps, cooled it to 1400 K in 9 ps and then to 100 K, and relaxed it. r²SCAN at 500 eV (PAW, Γ point, dipole correction) then relaxed it for up to 12 steps, towards 0.12 eV/Å. Atoms tagged 0 stayed where the potentials put them, and those tagged 2 moved as one body. The undoped stacks' and crystalline oxides' values were calculated beforehand in the DFT code, with the same PAW files. A threshold shift is the vacuum step of a blank, which is the same stack with a layer of HfO₂, less this stack's.", "check_against_measurements": "This method missed its check: for six elements, differences between mean shifts were 0.32 V off, where 0.25 was allowed and predicting no change gives 0.44. That supports a large change's direction, and not its size. The other quantities are unchecked. No measured shift was compared for Ce.", "limits": "There is no silicon channel, gate metal or fixed charge, and the layer was put at the interface by hand. The potentials have no explicit long-range electrostatics. PET-MAD's energies favour large dipoles more than r²SCAN's do, so it probably exaggerates differences between layers. The slab's free faces can set its gap. The melt's height is fixed by an assumed volume for each oxide, which the added thickness mostly repeats.", "note": "This is one small glass. Its step scatters from glass to glass by 0.6 to 1.2 V, depending on the layer, so only the mean of many is a prediction. A state's shares are as the DFT code divides it among the atoms, and another division would give other shares.", "zero_of_the_shifts": "The blank only adds HfO₂ to HfO₂, which should shift nothing, yet its vacuum step lies 0.26 ± 0.05 V from that of the stack with no layer, for an unknown cause. So the zero of these shifts is unsure by about that much, and those from the blank were mostly more negative than the measured ones.", "threshold_shift_of_all_cells_V": {"mean": -0.373, "standard_error": 0.055, "cells": 120, "mean_from_the_stack_with_no_layer": -0.098}, "r2SCAN": {"vacuum_step_hafnia_less_silica_eV": -0.559, "slab_gap_eV": 0.784, "highest_filled_state_shares": {"O": 0.96, "Si": 0.0, "Hf": 0.04, "Ta": 0.0, "Ce": 0.0}, "lowest_empty_state_shares": {"O": 0.04, "Si": 0.0, "Hf": 0.0, "Ta": 0.0, "Ce": 0.95}, "threshold_shift_V": -0.869, "largest_force_left_eV_per_angstrom": 0.096, "dopants": {"Ce": {"effective_coordination_number": 4.76, "oxygen_bond_angstrom": 2.229, "share_of_its_oxygens_on_Si": 0.24, "share_of_its_oxygens_on_Hf": 0.79}, "Ta": {"effective_coordination_number": 5.24, "oxygen_bond_angstrom": 1.942, "share_of_its_oxygens_on_Si": 0.3, "share_of_its_oxygens_on_Hf": 0.6}}, "Si_O_Si_bridges": 42, "oxygens_on_one_Si": 12, "O_O_bonds": 0}, "structure_from_the_learned_potentials": {"cell_angstrom": [10.5, 10.5, 30.0], "elements": "O Si Si Si O O O Si O O O Si Si O Si O Si Si Si O Si O O Si O O O Si Si O O O O O Si O O Si O O Si O O O O Si O O Si O O O O Si O Si O O O Si Si O O Si O O O O O O O O O O O O O O O Hf O O O Hf O O O Hf O O Hf O Hf O O O O Hf O O O Hf O O Hf O O Hf Hf Hf O O O Hf O Hf O O O O O Hf Hf Hf Hf O O O Hf Hf O O Hf O O O Hf Hf Hf O Hf O O O O O O O Ta Ce O O O O O O O Ce O O O O O Ce Ce O Ce Ta Ce", "tags": "0011110000011011100100011010011000111010011111001101010011111000110111101221211111121212122121112112222112212112212122121212211112221222112122211111111111111111111111111", "positions_angstrom": [[3.377, 3.662, 6.132], [4.443, 4.417, 7.116], [7.122, 6.553, 9.29], [3.366, 9.604, 12.653], [6.448, 5.564, 10.327], [2.392, 5.777, 11.435], [4.053, 10.207, 8.58], [3.452, 9.07, 7.577], [10.32, 10.194, 5.945], [0.429, 7.787, 7.228], [9.6, 4.135, 7.443], [2.062, 1.027, 14.455], [4.802, 0.073, 9.939], [0.727, 4.237, 5.488], [6.846, 2.367, 14.717], [4.667, 1.66, 9.84], [1.487, 7.123, 11.656], [1.226, 7.245, 8.577], [0.24, 4.218, 8.562], [7.702, 4.003, 11.981], [5.361, 7.169, 7.06], [0.87, 9.965, 8.4], [9.397, 2.346, 5.454], [7.623, 8.121, 11.711], [0.586, 1.359, 10.33], [4.699, 8.564, 6.673], [7.426, 1.623, 10.664], [9.644, 3.925, 5.856], [10.428, 0.563, 9.075], [0.527, 6.688, 12.92], [9.02, 10.367, 9.452], [4.219, 6.012, 6.993], [7.773, 5.666, 8.087], [6.551, 6.678, 6.068], [0.054, 2.68, 11.152], [5.175, 3.644, 11.21], [10.124, 3.706, 9.955], [0.819, 9.331, 6.9], [2.062, 10.206, 15.441], [2.749, 7.837, 8.415], [1.814, 3.294, 6.334], [8.016, 7.55, 10.204], [0.656, 1.822, 14.54], [2.367, 8.331, 12.337], [6.76, 1.846, 13.169], [2.353, 4.241, 11.991], [6.019, 4.172, 6.723], [0.948, 5.666, 8.673], [7.725, 0.051, 10.377], [6.329, 10.048, 9.75], [9.992, 1.498, 7.822], [8.435, 8.796, 17.317], [1.41, 1.772, 5.924], [4.184, 3.155, 10.032], [2.364, 9.515, 6.449], [7.235, 5.285, 6.578], [0.807, 3.682, 12.204], [9.392, 2.122, 12.144], [0.9, 7.617, 10.195], [7.8, 2.366, 12.036], [6.244, 4.732, 11.652], [4.112, 3.984, 8.64], [5.928, 7.349, 8.588], [10.37, 1.303, 6.24], [5.86, 5.481, 12.98], [0.912, 7.103, 16.561], [1.483, 3.366, 7.932], [8.068, 9.693, 11.715], [4.17, 9.987, 11.299], [5.946, 9.362, 16.695], [3.157, 3.988, 13.322], [8.346, 4.826, 5.461], [8.785, 1.05, 20.91], [3.487, 5.472, 22.728], [10.486, 0.221, 22.725], [8.601, 3.112, 17.363], [6.986, 7.999, 22.538], [8.85, 6.454, 20.809], [5.978, 3.653, 15.19], [7.222, 4.85, 16.796], [3.586, 2.554, 19.72], [2.125, 4.467, 18.658], [7.879, 5.849, 15.064], [10.487, 3.998, 24.114], [3.459, 8.418, 16.981], [8.735, 2.704, 24.485], [0.108, 6.151, 18.825], [1.737, 1.334, 23.008], [10.185, 4.499, 15.518], [5.236, 7.956, 24.493], [3.487, 3.996, 24.11], [6.501, 1.13, 15.702], [5.238, 1.334, 23.008], [2.335, 5.199, 15.815], [1.567, 6.248, 20.926], [4.124, 6.341, 14.662], [3.485, 2.745, 22.524], [5.266, 7.768, 17.961], [5.351, 0.834, 20.937], [1.74, 5.144, 24.544], [3.487, 0.218, 22.722], [8.737, 6.59, 23.025], [1.736, 2.704, 24.478], [8.375, 2.966, 14.696], [1.688, 2.387, 18.908], [8.737, 10.401, 24.542], [10.488, 5.474, 22.732], [9.031, 7.629, 18.86], [10.486, 9.254, 24.12], [0.102, 10.235, 20.365], [5.233, 5.32, 20.734], [5.237, 2.703, 24.48], [10.479, 2.749, 22.527], [8.834, 2.325, 19.329], [5.237, 5.143, 24.543], [10.398, 5.108, 20.574], [10.478, 8.001, 22.539], [8.734, 7.958, 24.5], [8.38, 3.968, 20.415], [6.985, 2.747, 22.525], [4.736, 9.382, 19.332], [8.736, 1.337, 23.01], [7.053, 5.44, 20.078], [5.239, 6.586, 23.021], [6.988, 3.996, 24.113], [10.417, 1.019, 18.85], [8.237, 5.866, 18.123], [3.292, 1.922, 15.115], [3.526, 0.37, 20.213], [3.487, 9.252, 24.117], [6.989, 5.472, 22.73], [1.738, 10.399, 24.539], [3.88, 4.049, 15.224], [5.236, 10.399, 24.54], [1.734, 7.958, 24.492], [8.739, 5.145, 24.546], [0.884, 5.095, 17.103], [4.205, 4.363, 19.056], [6.987, 9.252, 24.119], [4.157, 3.711, 17.148], [1.737, 6.587, 23.022], [6.988, 0.219, 22.725], [3.484, 7.997, 22.536], [5.933, 6.424, 16.64], [2.094, 9.353, 20.494], [2.729, 3.296, 10.711], [2.451, 0.441, 12.983], [6.245, 4.315, 18.563], [9.902, 2.484, 15.856], [6.801, 9.763, 20.526], [4.149, 9.11, 14.008], [6.794, 7.567, 19.383], [0.095, 3.346, 19.698], [0.866, 2.873, 17.051], [6.083, 8.068, 12.19], [8.784, 9.101, 20.319], [9.139, 0.727, 16.1], [2.379, 7.499, 15.17], [0.261, 8.738, 18.932], [7.427, 0.73, 18.574], [8.316, 7.223, 12.868], [2.834, 0.658, 18.257], [1.638, 1.245, 20.798], [3.943, 0.058, 16.507], [5.984, 7.214, 14.17], [3.928, 6.478, 18.741], [2.077, 7.589, 19.25], [7.614, 10.42, 16.921], [9.323, 5.436, 13.657]]}, "structure_after_r2SCAN": {"cell_angstrom": [10.5, 10.5, 30.0], "elements": "O Si Si Si O O O Si O O O Si Si O Si O Si Si Si O Si O O Si O O O Si Si O O O O O Si O O Si O O Si O O O O Si O O Si O O O O Si O Si O O O Si Si O O Si O O O O O O O O O O O O O O O Hf O O O Hf O O O Hf O O Hf O Hf O O O O Hf O O O Hf O O Hf O O Hf Hf Hf O O O Hf O Hf O O O O O Hf Hf Hf Hf O O O Hf Hf O O Hf O O O Hf Hf Hf O Hf O O O O O O O Ta Ce O O O O O O O Ce O O O O O Ce Ce O Ce Ta Ce", "tags": "0011110000011011100100011010011000111010011111001101010011111000110111101221211111121212122121112112222112212112212122121212211112221222112122211111111111111111111111111", "positions_angstrom": [[3.377, 3.662, 6.132], [4.443, 4.417, 7.116], [7.131, 6.567, 9.278], [3.443, 9.607, 12.609], [6.433, 5.619, 10.332], [2.42, 5.8, 11.395], [4.053, 10.207, 8.58], [3.452, 9.07, 7.577], [10.32, 10.194, 5.945], [0.429, 7.787, 7.228], [9.6, 4.135, 7.443], [2.172, 1.072, 14.381], [4.84, 0.08, 9.905], [0.727, 4.237, 5.488], [6.927, 2.418, 14.622], [4.684, 1.666, 9.86], [1.523, 7.146, 11.634], [1.226, 7.245, 8.577], [0.24, 4.218, 8.562], [7.758, 4.018, 11.853], [5.361, 7.169, 7.06], [0.87, 9.965, 8.4], [9.397, 2.346, 5.454], [7.657, 8.136, 11.668], [0.606, 1.364, 10.316], [4.699, 8.564, 6.673], [7.469, 1.646, 10.578], [9.644, 3.925, 5.856], [10.428, 0.563, 9.075], [0.569, 6.703, 12.895], [9.043, 10.336, 9.444], [4.219, 6.012, 6.993], [7.773, 5.666, 8.087], [6.551, 6.678, 6.068], [0.076, 2.682, 11.134], [5.18, 3.681, 11.207], [10.113, 3.705, 9.948], [0.819, 9.331, 6.9], [2.161, 10.252, 15.359], [2.749, 7.837, 8.415], [1.814, 3.294, 6.334], [8.06, 7.557, 10.168], [0.759, 1.86, 14.419], [2.412, 8.349, 12.317], [6.773, 1.908, 13.077], [2.363, 4.264, 11.95], [6.019, 4.172, 6.723], [0.948, 5.666, 8.673], [7.735, 0.065, 10.33], [6.36, 10.069, 9.666], [9.992, 1.498, 7.822], [8.528, 8.845, 17.203], [1.41, 1.772, 5.924], [4.201, 3.164, 10.031], [2.364, 9.515, 6.449], [7.235, 5.285, 6.578], [0.816, 3.711, 12.172], [9.414, 2.115, 12.115], [0.901, 7.632, 10.192], [7.834, 2.389, 11.95], [6.278, 4.748, 11.634], [4.112, 3.984, 8.64], [5.928, 7.349, 8.588], [10.37, 1.303, 6.24], [6.024, 5.462, 13.014], [1.042, 7.164, 16.537], [1.483, 3.366, 7.932], [8.04, 9.723, 11.686], [4.258, 9.946, 11.261], [6.051, 9.401, 16.574], [3.18, 4.025, 13.271], [8.346, 4.826, 5.461], [8.827, 1.175, 20.772], [3.567, 5.682, 22.589], [10.565, 0.431, 22.586], [8.682, 3.195, 17.228], [7.065, 8.209, 22.399], [8.941, 6.573, 20.694], [6.071, 3.692, 15.129], [7.27, 4.877, 16.764], [3.694, 2.606, 19.582], [2.23, 4.536, 18.542], [7.975, 5.892, 15.037], [10.566, 4.208, 23.975], [3.579, 8.469, 16.832], [8.814, 2.914, 24.346], [0.176, 6.216, 18.724], [1.816, 1.545, 22.869], [10.278, 4.555, 15.384], [5.315, 8.167, 24.354], [3.567, 4.206, 23.972], [6.6, 1.167, 15.592], [5.318, 1.544, 22.869], [2.382, 5.238, 15.735], [1.649, 6.385, 20.783], [4.208, 6.342, 14.604], [3.564, 2.955, 22.386], [5.378, 7.839, 17.899], [5.436, 0.951, 20.807], [1.82, 5.354, 24.406], [3.566, 0.428, 22.583], [8.816, 6.8, 22.886], [1.815, 2.914, 24.34], [8.46, 3.007, 14.56], [1.775, 2.462, 18.793], [8.816, 10.611, 24.403], [10.567, 5.684, 22.593], [9.106, 7.695, 18.77], [10.565, 9.464, 23.982], [0.182, 10.338, 20.27], [5.298, 5.425, 20.623], [5.316, 2.913, 24.341], [10.558, 2.959, 22.388], [8.926, 2.448, 19.201], [5.316, 5.353, 24.404], [10.473, 5.193, 20.491], [10.557, 8.211, 22.4], [8.813, 8.168, 24.361], [8.506, 4.083, 20.313], [7.065, 2.957, 22.386], [4.816, 9.518, 19.151], [8.815, 1.547, 22.872], [7.137, 5.531, 20.024], [5.318, 6.796, 22.882], [7.067, 4.206, 23.974], [10.486, 1.11, 18.749], [8.303, 5.933, 18.033], [3.39, 1.968, 15.051], [3.611, 0.468, 20.106], [3.566, 9.462, 23.978], [7.068, 5.682, 22.591], [1.817, 10.609, 24.4], [3.966, 4.127, 15.148], [5.315, 10.609, 24.401], [1.813, 8.168, 24.353], [8.818, 5.355, 24.407], [0.94, 5.127, 17.036], [4.286, 4.448, 18.988], [7.066, 9.462, 23.98], [4.282, 3.839, 17.056], [1.816, 6.797, 22.883], [7.067, 0.429, 22.586], [3.564, 8.207, 22.398], [6.008, 6.49, 16.554], [2.157, 9.472, 20.363], [2.736, 3.3, 10.689], [2.57, 0.47, 12.918], [6.342, 4.348, 18.528], [9.998, 2.534, 15.721], [6.93, 9.947, 20.431], [4.243, 9.113, 13.948], [6.871, 7.637, 19.299], [0.175, 3.478, 19.502], [0.939, 2.926, 16.931], [6.119, 8.025, 12.134], [8.86, 9.21, 20.202], [9.245, 0.79, 15.988], [2.45, 7.521, 15.091], [0.318, 8.828, 18.838], [7.508, 0.797, 18.439], [8.393, 7.296, 12.839], [2.883, 0.724, 18.14], [1.715, 1.378, 20.663], [4.033, 0.1, 16.451], [6.064, 7.262, 14.165], [4.009, 6.582, 18.642], [2.133, 7.688, 19.101], [7.72, 10.471, 16.803], [9.331, 5.453, 13.579]]}, "run_times": ["melt and quench of 2 cells with the learned potential PET-MAD, 64 runs (169 atoms): 2,068 to 5,326 s each on 4 vCPUs (AMD EPYC, Intel Xeon).", "r²SCAN relaxation, 127 runs (169 atoms): 461 to 5,617 s each on 16 vCPUs (AMD EPYC, Intel Xeon).", "HSE06 single point, 4 runs (169 atoms): 771 to 1,297 s each on 16 vCPUs (AMD EPYC, Intel Xeon)."]}